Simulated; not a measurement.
{"formula": "TlBr3", "space_group": "R-3", "property": "band gap", "method": {"name": "HSE06, without phonons or spin–orbit coupling, but for the values that name the coupling", "program": "dft", "known_error": "In our tests on ten halides of Tl or Pb, HSE06 without spin–orbit coupling missed the measured gap by 0.3 eV on average, either way."}, "notes": ["HSE06's band edges were sought on its k-mesh, at points where the ground state's bands lie at or near their edges, and where its own levels pointed to a narrower gap. So a place that symmetry doesn't fix is usually taken from those bands, and is only rough.", "The change that spin–orbit coupling makes to the gap is from HSE06 made self-consistent with it.", "Coordinates of k are in the reciprocal axes of the conventional cell."], "values": {"band_gap_eV": 2.44, "gap_type": "indirect", "valence_top_at": "near k = (0.26, −0.13, 0.56)", "conduction_bottom_at": "Γ", "least_direct_gap_eV": 2.53, "least_direct_gap_at": "Γ", "band_gap_with_spin_orbit_eV": 2.28, "least_direct_gap_with_spin_orbit_eV": 2.39}, "structure": {"cell": {"a": 6.856, "c": 18.874}, "sites": [["Tl", "6c", 0, 0, 0.166], ["Br", "18f", 0.0018, 0.342, 0.4153]], "relaxed_in": "r²SCAN+rVV10", "starting_structure": "a calculated one from the Alexandria database"}, "ground_state": {"method": "r²SCAN+rVV10", "program": "dft", "energy_above_hull_meV_per_atom": 0, "band_gap_eV": 1.83, "band_gap_with_spin_orbit_eV": 1.71, "magnetic_order": "none"}, "run_times": {"this_property": ["HSE06 single point with band energies, 2 runs (8 atoms): 10 s (16 k-points, bands at 2 k-points) and 25 s (50 k-points, bands at 5 k-points) on 16 vCPUs (Intel Xeon).", "HSE06+SOC single point with band energies (8 atoms, 16 k-points, bands at 2 k-points): 72 s on 16 vCPUs (Intel Xeon).", "Together these used 29 vCPU-minutes."]}}